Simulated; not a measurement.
{"fragment": "SiH3N(CH3)2", "formula": "SiC2H9N", "covered_by": "Co*, 24 in the cell, or 20.5 a nm²", "face": "CoSi(100)", "about": "Part of a network of reactions for the thermal atomic layer deposition of CoSi on itself. The slab was cut from the crystal at rev-vdW-DF2's lattice (a = 4.419 Å), and is 7.5 Å thick, with its lowest 50% of atoms held and Co and Si outermost. In rev-vdW-DF2 it had the lowest surface energy, by only 1 to 3%, of 29 endings of 6 low-index faces that aren't polar, each in its smallest cell, at chemical potentials midway between those of the film's equilibria with its two neighbouring solids. In rev-vdW-DF2's tests of this slab with Cl, CO and an adatom, a finer k-mesh than the energies' moved an energy of adsorption by up to 0.008 eV (0.5%), a wider cell (where the site was the same) by 0.005 eV (0.3%), and more held layers by 0.01 eV (0.7%), where the percentages are of those energies' mean size. The clean slab has no moment in rev-vdW-DF2, but r²SCAN+rVV10 has a magnetic state that is 20 meV an atom lower, which isn't used.", "method": "Plane-wave PAW DFT in our DFT code. rev-vdW-DF2 made the structures and vibrations, from starts that learned potentials proposed, and r²SCAN+rVV10, optB88-vdW and RPBE are single points on those structures. optB88-vdW is close kin to rev-vdW-DF2, so their agreement shows little. RPBE has no dispersion, so it binds large fragments too weakly, to the slab and to each other. A star marks what is adsorbed. Energies are electronic, with no zero-point energy unless they say so. PET-MAD ran with D3 dispersion. The slab is Co48Si48, with its lowest 48 atoms held, in a cell of 1.17 nm² by 27.5 Å, with a dipole correction. Its k-mesh is 2×2 shifted for structures and 3×3 for energies, which are extrapolated from a Gaussian smearing of 0.2 eV. Each energy had a search for lower electronic states. rev-vdW-DF2's also tested for a magnet, and the other methods have spin only where it found one. In a bond or a structure the slab's atoms are marked (s) and the layer's (l), and z is from the slab's highest atom under the layer alone. Atoms count as bonded within 1.22 times the sum of their covalent radii plus 0.1 Å, and hollows of different stacking aren't told apart. The layer serves as the surface. Its atoms stay near their places in the lowest arrangement found in which all touch the slab, and none of the slab's moves by over about 1.8 Å. Each energy is taken against that layer alone. Whatever the equation names is added to the whole layer. Whether such a layer would form, or last at a process's temperature, isn't tested here.", "the_layer_alone_in_rev-vdW-DF2": {"copies_by_their_bonds": {"Co to 1 Co and 1 Si": 12, "Co to 2 Co and 3 Si": 6, "Co to 3 Co and 2 Si": 6}, "contacts_of_bonding_length_between_copies": {"Co–Co": 72}}, "known_errors": ["Against 9 binding energies of H, O and small molecules on Ru, Rh and Ir, derived from measurements, the mean absolute error was 0.33 eV (29% of the mean size) in rev-vdW-DF2, 0.49 (43%) in r²SCAN+rVV10, 0.33 (29%) in optB88-vdW and 0.29 (25%) in RPBE. In rev-vdW-DF2, all of them were too strong. RPBE's error is mostly that of NH₃ and two alkanes, which it binds too weakly or not at all. In rev-vdW-DF2, 7 differences between them of over 0.2 eV (0.61 on average) were 25% off, and 100% had the right sign. So rev-vdW-DF2 missed our pass mark (0.2 eV and 25%, with differences under 50% off and 85% right in sign). Trends between faces are barely tested. No measured case had a halogen, a precursor or a large ligand, or was on Mo or a compound.", "That check is of clean faces. Among spectators only two values were checked, water's binding among O on Ru and CO's barrier to burning among O on Rh (with 0.44 of a layer, against the measured 0.5), and the mean absolute error was 0.18 eV (20% of the mean size) in rev-vdW-DF2, 0.33 (37%) in r²SCAN+rVV10, 0.18 (21%) in optB88-vdW and 0.27 (30%) in RPBE. These are too few for a pass.", "A lower arrangement may exist. A fragment that is no step's reactant has seldom had such a start.", "Of 161 random states and tops on covered faces, a search twice as long from another seed found one lower by over 0.1 eV for 29 (18%), by 1.12 eV at most, and only a higher one for 25. It found one for 1 of the 2 that had none.", "In 14 random cases with no spin in the narrower cells, VASP's r²SCAN+rVV10 gave the saddles' heights over their two ends within 0.008 eV of this program's on average (1.0% of their mean size), and 0.04 eV at worst."], "search": "The learned potential PET-MAD relaxed 112 starts, and then 64 changes to the lowest. The starts brought the free molecule down onto the layer, and as that could bond its centre to the surface, 48 more were docked. Another learned potential relaxed the lowest again, with more starts. DFT relaxed 6 of the proposed structures.", "outcome": "No minimum was found in which it and the layer both stay whole. In rev-vdW-DF2 the lowest of the starts that broke gave SiN(CH3)2* + 3 H*.", "run_times": ["a search for a fragment's layers with the learned potential PET-MAD (124 atoms): 4,373 s on 16 vCPUs (AMD EPYC).", "anneals by molecular dynamics, and relaxations with a learned potential, and not DFT (120 atoms): 119 s on one shared H100.", "relaxations with a learned potential, and not DFT, 2 runs (120 to 133 atoms): 2 to 60 s each on one shared H100.", "rev-vdW-DF2 relaxation of a slab in our DFT code, 10 runs (120 to 133 atoms): 285 to 5,859 s each on 16 vCPUs (AMD EPYC, Intel Xeon).", "rev-vdW-DF2 single point on a slab in our DFT code, with a search for lower electronic states, 2 runs (120 atoms): 258 to 279 s each on 32 vCPUs (AMD EPYC).", "a search for a fragment's poses with the learned potential PET-MAD (133 atoms): 5,667 s on 16 vCPUs (Intel Xeon).", "r²SCAN+rVV10 single point on a slab in our DFT code, with a search for lower electronic states (120 atoms): 289 s on 16 vCPUs (AMD EPYC).", "rev-vdW-DF2 single point on a slab in our DFT code, with a search for lower electronic states, 2 runs (120 atoms): 103 to 682 s each on 16 vCPUs (AMD EPYC, Intel Xeon).", "optB88-vdW single point on a slab in our DFT code, with a search for lower electronic states (120 atoms): 281 s on 32 vCPUs (AMD EPYC).", "RPBE single point on a slab in our DFT code, with a search for lower electronic states (120 atoms): 314 s on 32 vCPUs (AMD EPYC)."]}